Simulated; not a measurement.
{"formula": "KHF2", "space_group": "I4/mcm", "property": "point defect", "of": {"defect": "interstitial K"}, "method": {"name": "r²SCAN supercell at one k-point, searched from several starting structures in PBEsol, relaxed in VASP, given its energies by single points in our DFT code, corrected for its size, and set against HSE06's band edges", "program": "VASP 6.6.1 for the supercells' structures, with our DFT code for their energies, our DFT code for the band edges and the permittivity, and pydefect 0.10.1 for the correction", "known_error": "This sort of defect wasn't checked systematically, but donors' levels deeper than 0.1 eV were 0.4 eV from measured ones on average, and anion vacancies' 0.6 eV; formation energies were 0.5 eV off for Schottky and Frenkel pairs, nearly all in halides, and a like calculation of neutral oxygen vacancies was 0.8 eV off. All those tests but the oxygen vacancies' had VASP's energies for the supercells, and not our DFT code's. The cells weren't relaxed again in our DFT code, which would usually change the energies only slightly."}, "notes": ["Charges from +1 to −1 were calculated, in a supercell of 64 atoms whose images lie 10.4 Å apart. There, at one mean-value k-point, away from Γ, VASP relaxed seven defect structures with PBEsol, and then, with r²SCAN, the best at each charge that the defect held. A relaxation stops, often at its first step in the second functional, once it is predicted to gain under 4 meV more in the first or 8 meV in the second, and that gain is counted. One that runs out of steps may have up to 50 meV left. The size correction (after Kumagai and Oba) uses a static permittivity of 4.5 to 6.9 by axis.", "Only its likeliest places were calculated, so a lower one may have been missed. Only the nearest neighbours are listed, so longer bonds may be left out. HSE06 often makes so wide a gap too narrow, by a few tenths of an eV or, in the widest, by over 2 eV, so levels may lie further from one edge or both than is given, and one just inside the true gap may be missed. The edges' error also passes into the formation energies of charged states, and of those with a shallow or localised carrier.", "The remaining notes are on the crystal's structure and ground state.", "The gap of a halide in r²SCAN is typically 25 to 35% too narrow, by our tests."], "caution": "Some of these results are doubtful; see the notes after them.", "structure": {"cell": {"a": 5.615, "c": 6.731}, "sites": [["K", "4a", 0, 0, 0.25], ["H", "4d", 0, 0.5, 0], ["F", "8h", 0.1434, 0.6434, 0]], "relaxed_in": "r²SCAN", "starting_structure": "a measured one from the Crystallography Open Database"}, "values": {"host_band_gap_eV": 9.4, "stable_charges": [1, 0], "transition_levels": [{"charges": "+1/0", "above_valence_band_eV": 9.18, "below_conduction_band_eV": 0.22, "kind": "shallow donor"}], "formation_energy_with_fermi_level_at_valence_band_top_eV": {"+1": -3.35, "0": 5.83}, "formation_energy_with_fermi_level_in_mid_gap_eV": 1.35, "growth_for_these_energies": {"favours_the_defect": "most", "chemical_potentials_from_elements_at_0_K_eV": {"K": -2.71}, "in_equilibrium_with": ["H₂ gas at 1000 K and 1 bar", "solid KF from the Materials Project"]}, "opposite_growth": {"chemical_potentials_from_elements_at_0_K_eV": {"K": -5.12}, "in_equilibrium_with": ["F₂ gas at 1000 K and 1 bar", "solid KH₂F₃ (structure by analogy)"], "adds_to_formation_energy_eV": 2.4}}, "ground_state": {"method": "r²SCAN", "program": "our DFT code", "energy_above_hull_meV_per_atom": 0, "magnetic_order": "none"}, "notes_on_the_results": {"notes": ["Aligned by the mean electrostatic potential, HSE06's valence-band top lies 1.09 eV below r²SCAN's, and its conduction-band bottom 0.31 eV above r²SCAN's, whose gap is 7.99 eV with the supercell's settings. Unless it is said below, a deep level stays put while those edges move, so its depth changes by that edge's shift.", "The formation energies and levels are from single points in our DFT code with r²SCAN, at the same k-point, on the structures that VASP relaxed: the perfect cell's and the defect's at charges of +1, 0 and −1. The elements' energies are our DFT code's too, as the chemical potentials are. The structures, the spins, the orbitals that decide which states count and the band masses are VASP's. So are r²SCAN's own gap and band edges above.", "The level (+1/0) is shallow: no deeper state of its electron was found by a search that began in PBEsol, and a hydrogen-like model with a calculated band mass of 0.57 free-electron masses binds it by roughly 0.22 eV.", "At a charge of +1, it has 3 H at 2.38 to 3.07 Å, 6 F at 2.51 to 2.70 Å and 2 K at 2.99 to 3.08 Å, and one F atom has moved 1.2 Å away from it.", "From its element at 0 K, whatever else that would form, it costs 2.71 eV less.", "With the Fermi level at the valence-band top, the formation energy is 16.24 eV at a charge of −1. By these runs that charge is never stable, and in a larger cell the defect may not keep it.", "F₂ and H₂ are taken as no richer than at 1000 K and 1 bar, and all else is at 0 K. With the Fermi level less than 3.35 eV above the valence-band top its energy is below zero, so it would form until it had pushed the Fermi level back."]}, "run_times": {"this_property": ["Our DFT code, r²SCAN single point (8 atoms, 5×5×5 k-mesh): 5 s on 4 vCPUs (AMD EPYC).", "Our DFT code, HSE06 single point with band energies, 2 runs (8 atoms, 75 k-points): 11 s (bands at 1 k-point) and 13 s (bands at 2 k-points) on 16 vCPUs (AMD EPYC).", "Our DFT code, r²SCAN single point with band energies (8 atoms, 6×6×6 k-mesh, bands at 4 k-points): 6 s on 4 vCPUs (AMD EPYC).", "Our DFT code, r²SCAN DFPT Γ-point phonons, permittivity and Born charges with their ground state (8 atoms, 5×5×5 k-mesh, further k-points of its own for the field's response): 14 s on 16 vCPUs (AMD EPYC).", "pydefect, finite-size charge corrections, 7 runs: 2 s each on 4 vCPUs (AMD EPYC), summing to 14 s.", "Our DFT code, r²SCAN single point, 4 runs (1 k-point): from 21 s (65 atoms, charged cell) to 47 s (65 atoms, spin-polarised) on 4 vCPUs (Intel Xeon), summing to 2.1 min.", "Its runs, timed or not, include those on the perfect crystal, and any on an element, but not those behind its hull of competing phases."]}}